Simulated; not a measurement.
{"formula": "NbVO4", "space_group": "I4_1md", "property": "magnetic ordering temperature, exchange couplings and magnons", "method": {"name": "r²SCAN+U (U = 1 eV on V) fit to collinear orders' energies, with a classical Monte Carlo", "program": "The DFT code and UppASD 6.0.2", "known_error": "On oxides and fluorides with a U it was mostly too low, and came within a quarter of the measured ordering temperature for 7 of 9 in our first test but only 1 of 11 in a second, where it gave 0.1 to 2 times the measured one, and it was far too high for a ferromagnetic iodide."}, "notes": ["The couplings are from the energies of collinear orders, with the relaxed crystal held. 13 runs were made, in cells of up to 24 atoms. The k-meshes have 32 to 64 points.", "The Curie–Weiss temperature is much rougher than an ordering temperature, and can have the wrong sign where couplings compete.", "A coupling's neighbours are the number of such pairs that an atom of its first site has, on average.", "With the same couplings, quantum spins S would have mean-field and Curie–Weiss temperatures (S + 1)/S times as large as these classical ones.", "With a U the couplings and magnons may still be too strong. Classical spins order too low, which can hide that in the temperature.", "The remaining notes are on the crystal's structure and ground state.", "In our tests on oxides, the gap in r²SCAN with a U missed measured ones by 0.5 eV on average, and was about as often too wide as too narrow.", "r²SCAN+U can choose the wrong magnetic order, or give one to a crystal that really has none."], "caution": "The crystal's structure or ground state is in some doubt; see the notes after the results.", "structure": {"cell": {"a": 6.623, "c": 6.069}, "sites": [["Nb", "4a", 0, 0, 0], ["V", "4a", 0, 0, 0.4876], ["O", "8b", 0, 0.2984, 0.4789], ["O", "8b", 0, 0.3019, 0.99]], "relaxed_in": "r²SCAN+U (U = 1 eV on V)", "starting_structure": "a guess, made by putting other elements into another crystal's structure, and relaxing or resizing it with learned potentials"}, "values": {"curie_temperature_K": 67, "mean_field_temperature_K": 118, "curie_weiss_temperature_K": 118, "model_keeps_the_order": true, "magnon_bandwidth_meV": 63, "spin_wave_stiffness_meV_Å2": 25, "exchange_stiffness_pJ_per_m": 0.3, "mean_spins_with_what_they_induce_μB": {"V": 2.0}, "chief_couplings": [{"pair": "V–V", "distance_Å": 3.64, "neighbours": 4, "J_meV": 7.96}, {"pair": "V–V", "distance_Å": 5.58, "neighbours": 8, "J_meV": 0.35}, {"pair": "V–V", "distance_Å": 5.63, "neighbours": 4, "J_meV": -0.05}, {"pair": "V–V", "distance_Å": 6.07, "neighbours": 2, "J_meV": -1.23}, {"pair": "V–V", "distance_Å": 6.62, "neighbours": 2, "J_meV": -1.06}, {"pair": "V–V", "distance_Å": 6.62, "neighbours": 2, "J_meV": 0.36}]}, "ground_state": {"method": "r²SCAN+U", "program": "dft", "energy_above_hull_meV_per_atom": 5, "magnetic_order": "ferromagnetic"}, "notes_on_the_results": {"notes": ["They are fitted to E = −Σ J e·e over pairs of unit vectors, so a positive J favours parallel spins. There are 6 couplings, out to 6.6 Å, which take in those of longer bonds. The fit misses the energies by 0.02 meV per spin, where those energies span 32 meV per spin.", "All of one atom's couplings add up to: V +30.5 meV.", "In the model this order is stable against every small turn, so no spiral, canting or other order lies lower.", "The magnons are from linear spin-wave theory without anisotropy. Their stiffness is the geometric mean of three principal values that run from 2.0 to 87 meV Å².", "The remaining notes are on the crystal's structure and ground state.", "The crystal lies 5 meV per atom above another structure of this formula, one from OQMD in space group C2/m."]}, "run_times": {"this_property": ["r²SCAN+U single point, 13 runs (spin-polarised): from 24 s (12 atoms, 4×4×4 k-mesh) to 1.7 min (24 atoms, 32 k-points) on 4 vCPUs, summing to 13 min.", "UppASD, classical Heisenberg Monte Carlo temperature scan with the model's ground state and spin waves (2 spins and 22 couplings per cell, supercells of some thousands of spins): 18 s on 16 vCPUs (AMD EPYC).", "Together these used 57 vCPU-minutes."]}}